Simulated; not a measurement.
{"formula": "CaRhAs", "space_group": "I4/mmm", "property": "relaxed structure and formation energy", "method": {"name": "r²SCAN", "program": "dft", "known_error": "On compounds other than oxides and halides in our tests, it missed measured formation enthalpies by 0.06 eV per atom and volumes by 1.6% on average. Its competing phases and elements may have used any of our builds. Put on one zero, their energies agreed within 0.13 meV per atom in nine of ten, but about one magnetic run in fifty ended in another state."}, "notes": ["A learned potential took the relaxation's first steps, and DFT finished it. No distortion of lower symmetry was looked for, except any that an order of spins or orbitals brings, so the crystal may be unstable against one.", "The hull is built from a list of measured and predicted phases of these elements, in the same method. Most of those were relaxed by a learned potential and then loosely by DFT, which in a few left the potential's cell as it was.", "In our tests the cohesive energies of 22 transition metals missed by 0.4 eV per atom on average, and a compound carries its elements' errors in proportion.", "The states at the Fermi level are averaged over about 0.1 eV.", "The formation energy is relative to fcc Ca, fcc Rh and black As (not its usual form)."], "caution": "Some of these results are doubtful; see the notes after them.", "values": {"formation_energy_eV_per_atom": -0.984, "energy_above_hull_meV_per_atom": 23, "cohesive_energy_eV_per_atom": 4.45, "band_gap_eV": 0.0, "states_at_fermi_level_per_eV_per_atom": 0.56, "unenhanced_sommerfeld_coefficient_mJ_per_K2_per_mol_of_atoms": 1.31, "density_g_per_cm3": 6.16, "volume_Å3_per_atom": 19.58, "magnetic_order": "none", "list_of_orders": [{"order": "parallel spins", "energy_meV_per_magnetic_atom": -1.0}, {"order": "no moments", "energy_meV_per_magnetic_atom": 0}], "dimensions_of_bonding": 3, "is_polar": false, "nearest_neighbours_Å": {"Rh–As": 2.58, "Ca–Rh": 2.98}, "neighbours": {"Ca": "4 Rh at 2.98 Å and 5 As (4 at 2.98 and 1 at 3.18 Å)", "Rh": "4 As at 2.58 Å, 4 Rh at 2.92 Å and 4 Ca at 2.98 Å", "As": "4 Rh at 2.58 Å and 5 Ca (4 at 2.98 and 1 at 3.18 Å)"}, "shortest_distances_of_other_pairs_Å": {"Ca–Ca": 3.9}, "lowest_mixture_of_other_formulas": [{"formula": "Ca5Rh19As12", "space_group": "P-62m", "share_of_atoms": 0.462, "formation_energy_eV_per_atom": -0.804, "structure_is_by_analogy": true}, {"formula": "Ca3Rh2As2", "space_group": "Pbcm", "share_of_atoms": 0.314, "formation_energy_eV_per_atom": -1.043, "structure_is_from": "Alexandria"}, {"formula": "Ca3As2", "space_group": "Pnma", "share_of_atoms": 0.224, "formation_energy_eV_per_atom": -1.376, "structure_is_from": "our own calculations"}], "energy_above_that_mixture_meV_per_atom": 23}, "structure": {"cell": {"a": 4.136, "c": 13.734}, "sites": [["Ca", "4e", 0, 0, 0.1559], ["Rh", "4c", 0, 0.5, 0], ["As", "4e", 0, 0, 0.3872]], "relaxed_in": "r²SCAN", "before_relaxation": {"source": "a calculated one from the Alexandria database", "space_group": "I4/mmm", "cell": {"a": 4.161, "c": 13.836}, "sites": [["Ca", "4e", 0, 0, 0.1569], ["Rh", "4c", 0, 0.5, 0], ["As", "4e", 0, 0, 0.3871]]}}, "notes_on_the_results": {"notes": ["Through its 5 As, Ca shares edges with 8 Ca and 4 Rh, and corners with 4 Ca (Ca–As–Ca 157°) and 12 Rh. Through its 4 As, Rh shares edges with 4 Ca and 6 Rh, and corners with 12 Ca.", "Another structure of this formula, one from Alexandria in space group P-62m, lies 9 meV per atom below the crystal. That structure has a formation energy of −0.994 eV per atom and 18.4 Å³ per atom, and is listed with 9 atoms in its primitive cell. On its own mesh of k-points, that structure's gap is zero in r²SCAN.", "This is the lowest state found from eight collinear starts. The list's distances and energies, per Rh, are from rougher runs with fewer k-points, on the structure relaxed from parallel spins. With the two compared states relaxed and with the full k-points, the lowest of them loses its moments."]}, "run_times": {"relaxation_and_ground_state": ["The learned potential PET-MAD, first guess at the structure, which DFT may not use (6 atoms): 10 s on 4 vCPUs (AMD EPYC).", "r²SCAN single point, 12 runs: from 6 s (6 atoms, 288 k-points, light settings) to 32 s (12 atoms, 144 k-points, spin-polarised, light settings) on 4 vCPUs (Intel Xeon), summing to 3.8 min.", "r²SCAN single point (12 atoms, 144 k-points, spin-polarised, light settings): 29 s on 16 vCPUs (Intel Xeon).", "r²SCAN relaxation (6 atoms, 400 k-points, 5 steps): 16 s on 4 vCPUs (Intel Xeon).", "r²SCAN relaxation (6 atoms, 800 k-points, 4 steps): 14 s on 16 vCPUs (Intel Xeon).", "r²SCAN single point with band energies (6 atoms, 400 k-points, bands at 172 k-points): 16 s on 4 vCPUs (Intel Xeon).", "Together these used 29 vCPU-minutes."]}}